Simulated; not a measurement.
{"formula": "CdScO(AsO4)", "space_group": "C2/c", "property": "refractive index and optical absorption", "method": {"name": "r²SCAN by independent particles, moved to HSE06's gap, without excitons, local fields, phonons or spin–orbit coupling", "program": "dft", "known_error": "In our tests on 54 crystals with direct gaps over 1.2 eV, it missed the refractive index measured below the gap by 3% on average, while Abbe numbers were about a quarter too high, and absorption near the edge was often only half the measured."}, "notes": ["Local fields, which are strong in a molecule or a molecular ion, would lower the index most along its bonds, and can halve the birefringence.", "The onsets share the error of HSE06's gap. In our tests on 31 oxides and halides of Zn, Cd, Ga, In, Ge, Sn or Sb, HSE06's gap was nearly always narrower than the measured one, by 0.55 eV on average.", "The remaining notes are on the crystal's structure and ground state.", "The gap in r²SCAN is typically 20 to 30% too narrow, by our tests."], "values": {"refractive_index_at_long_wavelengths": 1.88, "electronic_permittivity": 3.53, "refractive_index_at_589_nm": 1.91, "refractive_index_at_589_nm_by_polarisation": {"nearly perpendicular to the bc plane": 1.85, "along b": 1.94, "at 3° from c": 1.95}, "birefringence_at_long_wavelengths": 0.098, "birefringence_at_589_nm": 0.106, "abbe_number": 35, "onset_of_direct_absorption_at_1_per_μm_eV": 3.97, "onset_above_band_gap_eV": 0.17, "onset_of_direct_absorption_at_10_per_μm_eV": 5.73, "direct_absorption_at_589_nm_per_μm": 0, "efficiency_of_an_ideal_solar_cell_0.5_μm_thick_by_direct_absorption_percent": 0.1}, "structure": {"cell": {"a": 7.002, "b": 8.842, "c": 7.398, "beta": 113.65}, "sites": [["Cd", "4e", 0, 0.3226, 0.25], ["Sc", "4a", 0, 0, 0], ["As", "4e", 0, 0.6676, 0.25], ["O", "4e", 0, 0.086, 0.25], ["O", "8f", 0.1015, 0.2232, 0.6234], ["O", "8f", 0.1726, 0.4542, 0.9097]], "relaxed_in": "r²SCAN", "starting_structure": "a calculated one from the Alexandria database"}, "ground_state": {"method": "r²SCAN", "program": "dft", "energy_above_hull_meV_per_atom": 28, "magnetic_order": "none"}, "notes_on_the_results": {"notes": ["Every transition is moved up by 1.07 eV, which makes the least direct gap 3.80 eV, as in HSE06. That is also its band gap.", "The transition across r²SCAN's least direct gap, at Γ, is weak: its Kane energy 2|p|²/m is 0.63 eV, as a mean over polarisations. The first transition at that point whose mean Kane energy is 1 eV or more lies 1.55 eV higher.", "Some polarisation reaches 1 per μm at 3.83 eV, and at 4.22 eV all of them do, a spread of 0.39 eV. The first polarisation lies at 43° from a and the last along b, 90° apart.", "Up to 11 eV, the mean ε₂, smoothed by 0.1 eV, has peaks of 4.5 at 7.4 eV and 3.8 at 10.1 eV."]}, "run_times": {"this_property": ["HSE06 single point with band energies (16 atoms, 45 k-points, bands at 5 k-points): 38 s on 16 vCPUs (Intel Xeon).", "r²SCAN single point with independent-particle optics (16 atoms, 100 k-points, 133 bands, k·p interpolation between the k-points): 2.1 min on 4 vCPUs (Intel Xeon).", "r²SCAN single point with independent-particle optics (16 atoms, 100 k-points, 1 k-point for the optics, 35 empty bands): 38 s on 4 vCPUs (Intel Xeon).", "Together these used 21 vCPU-minutes."]}}